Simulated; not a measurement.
{"formula": "MnAl2O4", "space_group": "Fd-3m", "property": "relaxed structure and ground state", "method": {"name": "PBEsol", "program": "dft", "in_general": "The crystal is relaxed with density functional theory in a plane-wave PAW code, using PBEsol, a GGA functional, with spin. DFT starts from a learned potential's guess (PET-MAD or PET-OMat) where that lies near the starting structure, and from the starting structure too where the guess goes far. A few collinear magnetic orders are tried wherever a moment survives, and the relaxation keeps the starting symmetry unless such an order lowers it. All this is at 0 K, for perfectly ordered crystals, without zero-point energy, spin–orbit coupling, a Hubbard U or long-range dispersion forces."}, "values": {"volume_Å3_per_atom": 9.81, "density_g_per_cm3": 4.18, "formation_energy_eV_per_atom": -2.588, "band_gap_eV": 2.29, "least_direct_gap_eV": 2.3, "magnetic_order": "antiferromagnetic", "net_spin_moment_μB_per_formula_unit": 0.0, "largest_atomic_spin_moment_μB": 3.81}, "structure": {"origin_choice": 2, "cell": {"a": 8.189}, "sites": [["Mn", "8a", 0.125, 0.125, 0.125], ["Al", "16d", 0.5, 0.5, 0.5], ["O", "32e", 0.2657, 0.2657, 0.2657]], "relaxed_in": "PBEsol", "starting_structure": "a calculated one from the Materials Project", "before_relaxation": {"space_group": "Fd-3m", "origin_choice": 2, "cell": {"a": 8.187}, "sites": [["Mn", "8a", 0.125, 0.125, 0.125], ["Al", "16d", 0.5, 0.5, 0.5], ["O", "32e", 0.2664, 0.2664, 0.2664]]}}, "notes_on_the_results": {"notes": ["Relaxed MnAl₂O₄: space group Fd-3m, 14 atoms in the primitive cell, 9.81 Å³ per atom, 4.18 g/cm³", "Neighbours: Mn has 4 O at 2.00 Å [MnO₄ tetrahedron]. Al has 6 O at 1.93 Å [AlO₆ octahedron, angles 82 to 98°]. O has 3 Al at 1.93 Å and 1 Mn at 2.00 Å. The shortest Al–Al distance is 2.90 Å, Mn–Al 3.40 Å and Mn–Mn 3.55 Å.", "Formation energy: −2.588 eV per atom, from α-Mn (space group I-43m, taken as ferrimagnetic, unlike the real metal), fcc Al (space group Fm-3m) and O₂ molecules.", "Magnetism: antiferromagnetic, with no net moment. Spins are opposed in all of the Mn–Mn pairs at 3.55 Å. The spins form alternating (100) layers, 2.0 Å apart. The moments within atomic spheres, whose radii are about 0.4 of each atom's shortest bond and so grow with it, are Mn ±3.81, O ±0.05 μB.", "This is the lowest state found from five collinear starts. On the structure relaxed from parallel spins, rougher runs with fewer k-points give the states these energies in meV per Mn, by the share of Mn–Mn pairs that are opposed: this order (all at 3.55 Å), −59; 3/4 at 3.55 Å, −50; half at 3.55 Å, −38; 1/4 at 3.55 Å, −21; parallel, 0. With the full k-points, and relaxed only where that promised a gain, this state lies 59 meV per Mn below parallel spins. This order promised next to none, so its structure is the one to which the parallel start relaxed.", "Band gap (PBEsol): 2.29 eV, indirect, from a point near k = (0.29, 0.29, 0) to Γ. The least direct gap is 2.30 eV, at Γ. Here k is in the reciprocal axes of the conventional cell."]}, "run_times": {"this_calculation": ["PBEsol single point, 8 runs (spin-polarised): from 3 s (14 atoms, 4×4×4 k-mesh, light settings) to 7 s (14 atoms, 7×7×7 k-mesh) on 4 vCPUs (AMD EPYC), summing to 41 s.", "PBEsol relaxation (14 atoms, 4×4×4 k-mesh, spin-polarised, 5 steps): 5 s on 4 vCPUs (AMD EPYC).", "PBEsol single point with band energies, 2 runs (14 atoms, 7×7×7 k-mesh, spin-polarised): 9 s (bands at 9 k-points) and 11 s (bands at 33 k-points) on 4 vCPUs (AMD EPYC).", "Together these used 4.4 vCPU-minutes."]}}